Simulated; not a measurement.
{"formula": "In2AsP", "space_group": "R3m", "property": "large polarons", "method": {"name": "r²SCAN+rVV10, by Fröhlich's model and Feynman's solution of it, from the band masses, the Born charges and the vibrations at Γ, with the response to a field in r²SCAN", "program": "dft", "known_error": "In our tests on six simple semiconductors and halides, the electrons' coupling lay within 20% of the value that follows from measurements in five (listed by Devreese, arXiv:cond-mat/0004497) and was half of it in CuCl (whose measured phonon we took from memory), and holes, edges of d or f bands and compounds of Pb, Bi or Po weren't tested."}, "notes": ["Spin–orbit coupling is left out. Where an edge is made of the levels of In or As, other than s levels, it can change that carrier's mass severalfold, and the other values change with the mass.", "Masses are in electron masses, at the polar phonons' energy from each band edge, and α is the Fröhlich coupling. The model leaves out short-range forces, which can trap a carrier whatever its α."], "caution": "Some of these results are doubtful; see the notes after them.", "values": {"electron_frohlich_coupling": 0.075, "electron_polaron_binding_meV": 2.7, "electron_polaron_mass_m_e": 0.045, "hole_frohlich_coupling": 0.222, "hole_polaron_binding_meV": 8.0, "hole_polaron_mass_m_e": 0.39, "mean_longitudinal_polar_phonon_meV": 36}, "structure": {"cell": {"a": 4.23, "c": 20.728}, "sites": [["In", "3a", 0, 0, 0], ["In", "3a", 0, 0, 0.4955], ["As", "3a", 0, 0, 0.6224], ["P", "3a", 0, 0, 0.1231]], "relaxed_in": "r²SCAN+rVV10", "starting_structure": "a calculated one from the Alexandria database"}, "ground_state": {"method": "r²SCAN+rVV10", "program": "dft", "energy_above_hull_meV_per_atom": 6, "magnetic_order": "none"}, "notes_on_the_results": {"notes": ["ε∞ is 11.07 and ε₀ is 14.0, and 1/ε∞ − 1/ε₀, as a mean over directions, is 0.0187. The longitudinal polar modes that screen most lie between 28 and 41 meV.", "Electrons, at Γ: the conductivity mass is 0.045, and α uses ⟨√m⟩² = 0.042. Summed over the polar modes, α is 0.08, and with a mean phonon of 36 meV the length √(ħ/2mω) is 50.4 Å. The polaron is bound by 2.7 meV, and its mass is 0.045.", "Holes, at Γ: the conductivity mass is 0.38, and α uses ⟨√m⟩² = 0.37, over 2 bands. Summed over the polar modes, α is 0.22, and with a mean phonon of 36 meV the length √(ħ/2mω) is 17.1 Å. The polaron is bound by 8.0 meV, and its mass is 0.39. With the band's anisotropy, the coupling adds to the polaron's mass, to first order, as α = 0.26 would in a round band. By direction and band, the masses run from about 0.038 to 2.3 or more, so one mass stands for them only roughly.", "Each band within 0.12 eV of an edge is calculated out to 0.4 Å⁻¹ from it, and interpolated smoothly between the calculated directions. The conductivity mass is from the carriers' mean squared speed in those bands, by Boltzmann's weights. Their kT is set to two fifths of the phonons' energy, so that a parabolic band's current would be carried at that energy.", "For the coupling and the range of masses, a band is taken as a parabola in each direction, which understates α and the polaron's mass where it flattens further out. Where it doesn't reach the phonons' energy, the parabola is fitted where it comes nearest to that, and is rough. In the coupling, a split-off band counts by its Boltzmann factor at 300 K, or is left out if it's over 0.04 eV away and flat in some direction. A polaron's mass is the conductivity mass times the factor that Feynman's whole solution gives for the ellipsoid that best fits its band.", "With so narrow a calculated gap, ε∞ and a light band's mass can be far off, and the polarons' values with them.", "The remaining notes are on the crystal's structure and ground state.", "At its size, the gap in r²SCAN+rVV10 is typically 20 to 40% too narrow, by our tests, and can be under half the real one."]}, "run_times": {"this_property": ["r²SCAN+rVV10 finite-difference Γ-point phonons with their ground state (4 atoms, 392 k-points): 22 s on 16 vCPUs (AMD EPYC).", "r²SCAN DFPT permittivity and Born charges with their ground state (4 atoms, 392 k-points, 392-point k-mesh for the density and further k-points of its own for the field's response): 36 s on 16 vCPUs (AMD EPYC).", "r²SCAN+rVV10 single point with band energies, 3 runs (4 atoms, 242 k-points): from 6 s (bands at 6 k-points) to 20 s (bands at 169 k-points) on 4 vCPUs, summing to 34 s.", "Together these used 18 vCPU-minutes."]}}